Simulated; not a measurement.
{"series": "Crystals in Pmma with 2 Mo and 2 X in the primitive cell (further candidates)", "what_changes": "the element X, and at times its site or the structure's type", "about": "These values are gathered from the members' own records, and the series may have further members that aren't given here. A pair of members is compared in the methods that have both. The methods disagree on it if two put it in opposite orders, each by more than any stated margin, and it's otherwise too close to tell if one is within that margin. Signs are counted likewise. A percentage is null where the mean size is within the margin. Agreement between methods doesn't show that they're right.", "quantities": [{"quantity": "the mean ρλ at 295 K, in 1e-16 Ω m²", "methods_and_checks": ["Plane-wave PAW DFT in our DFT code, on perfect crystals, each at its functional's own 0 K lattice."], "members": [{"member": "MoRh (space group Pmma)", "note": "In r²SCAN and r²SCAN with spin–orbit coupling the program warned that its phonons hadn't converged with their meshes. Its lattice has imaginary harmonic phonons at 295 K in r²SCAN and r²SCAN with spin–orbit coupling, of up to 0.8i meV. Whether the real crystal keeps this structure wasn't calculated. In HSE06 the program warned of a possible lower state, with a gap or unpaired spins, though true metals can get that warning too. A search of the primitive cell found none.", "r²SCAN": 6.33, "PBEsol": 6.31, "RPBE": 6.52, "r²SCAN with spin–orbit coupling": 6.46, "LAK": 6.27, "TASK": 6.24, "HSE06": 6.38}, {"member": "MoIr (space group Pmma)", "note": "In r²SCAN and r²SCAN with spin–orbit coupling the program warned that its phonons hadn't converged with their meshes. In HSE06 the program warned of a possible lower state, with a gap or unpaired spins, though true metals can get that warning too. A search of the primitive cell found none.", "r²SCAN": 6.83, "PBEsol": 6.73, "RPBE": 6.96, "r²SCAN with spin–orbit coupling": 7.35, "LAK": 6.93, "TASK": 6.78, "HSE06": 6.97}, {"member": "MoPt (space group Pmma)", "note": "In HSE06 the program warned of a possible lower state, with a gap or unpaired spins, though true metals can get that warning too. A search of the primitive cell found none.", "r²SCAN": 9.89, "PBEsol": 9.21, "RPBE": 9.52, "r²SCAN with spin–orbit coupling": 10.3, "LAK": 10.7, "TASK": 9.78, "HSE06": 11.1, "r²SCAN in VASP": 10.0}], "agreement": {"margin": 0.05, "all methods": {"on_each_member's_sign": {"agree": 3, "disagree": 0}, "on_each_pair's_order": {"agree": 3, "disagree": 0}}, "PBEsol against r²SCAN": {"on_each_member's_sign": {"agree": 3, "disagree": 0}, "on_each_pair's_order": {"agree": 3, "disagree": 0}, "mean_difference": -0.267, "mean_absolute_difference_as_percent_of_the_mean_size": 3.5, "mean_absolute_difference_in_changes_between_members_as_percent_of_their_mean_size": 18.5}, "RPBE against r²SCAN": {"on_each_member's_sign": {"agree": 3, "disagree": 0}, "on_each_pair's_order": {"agree": 3, "disagree": 0}, "mean_difference": -0.0167, "mean_absolute_difference_as_percent_of_the_mean_size": 3.0, "mean_absolute_difference_in_changes_between_members_as_percent_of_their_mean_size": 15.7}, "r²SCAN with spin–orbit coupling against r²SCAN": {"on_each_member's_sign": {"agree": 3, "disagree": 0}, "on_each_pair's_order": {"agree": 3, "disagree": 0}, "mean_difference": 0.353, "mean_absolute_difference_as_percent_of_the_mean_size": 4.6, "mean_absolute_difference_in_changes_between_members_as_percent_of_their_mean_size": 11.0}, "LAK against r²SCAN": {"on_each_member's_sign": {"agree": 3, "disagree": 0}, "on_each_pair's_order": {"agree": 3, "disagree": 0}, "mean_difference": 0.283, "mean_absolute_difference_as_percent_of_the_mean_size": 4.2, "mean_absolute_difference_in_changes_between_members_as_percent_of_their_mean_size": 24.4}, "TASK against r²SCAN": {"on_each_member's_sign": {"agree": 3, "disagree": 0}, "on_each_pair's_order": {"agree": 3, "disagree": 0}, "mean_difference": -0.0833, "mean_absolute_difference_as_percent_of_the_mean_size": 1.1, "mean_absolute_difference_in_changes_between_members_as_percent_of_their_mean_size": 1.7}, "HSE06 against r²SCAN": {"on_each_member's_sign": {"agree": 3, "disagree": 0}, "on_each_pair's_order": {"agree": 3, "disagree": 0}, "mean_difference": 0.467, "mean_absolute_difference_as_percent_of_the_mean_size": 6.1, "mean_absolute_difference_in_changes_between_members_as_percent_of_their_mean_size": 32.6}}}, {"quantity": "the bulk's mean phonon-limited resistivity at 295 K, in µΩ cm", "methods_and_checks": ["Plane-wave PAW DFT in our DFT code, on perfect crystals, each at its functional's own 0 K lattice. The linearised Boltzmann equation was solved with harmonic phonons and their couplings from density-functional perturbation theory. It leaves out thermal expansion, anharmonicity, defects, and scattering by other electrons or by spins. A mean resistivity is that of the mean conductivity. A mean free path is the Fermi surface's ρλ over the resistivity, unless it's weighted by the current. This method missed its lab check. At room temperature the main method differed from the measured phonon-limited resistivities of 10 compounds by a factor of 1.6 on average (7 too low). Studies of one compound can differ by 70%. It differed from 16 less certain values, most of which include defects' resistance, by a factor of 1.9 on average (15 too low)."], "members": [{"member": "MoRh (space group Pmma)", "note": "In r²SCAN and r²SCAN with spin–orbit coupling the program warned that its phonons hadn't converged with their meshes. Its lattice has imaginary harmonic phonons at 295 K in r²SCAN and r²SCAN with spin–orbit coupling, of up to 0.8i meV. Whether the real crystal keeps this structure wasn't calculated.", "PBEsol": 10.6, "RPBE": 13.2}, {"member": "MoIr (space group Pmma)", "note": "In r²SCAN and r²SCAN with spin–orbit coupling the program warned that its phonons hadn't converged with their meshes.", "r²SCAN": 11.3, "PBEsol": 9.85, "RPBE": 11.7, "r²SCAN with spin–orbit coupling": 13.4}, {"member": "MoPt (space group Pmma)", "r²SCAN": 18.0, "PBEsol": 20.5, "RPBE": 23.4, "r²SCAN with spin–orbit coupling": 20.6}], "agreement": {"margin": 0.05, "all methods": {"on_each_member's_sign": {"agree": 3, "disagree": 0}, "on_each_pair's_order": {"agree": 3, "disagree": 0}}, "RPBE against PBEsol": {"on_each_member's_sign": {"agree": 3, "disagree": 0}, "on_each_pair's_order": {"agree": 3, "disagree": 0}, "mean_difference": 2.45, "mean_absolute_difference_as_percent_of_the_mean_size": 17.9, "mean_absolute_difference_in_changes_between_members_as_percent_of_their_mean_size": 9.9}, "r²SCAN against PBEsol": {"on_each_member's_sign": {"agree": 2, "disagree": 0}, "on_each_pair's_order": {"agree": 1, "disagree": 0}, "mean_difference": -0.525, "mean_absolute_difference_as_percent_of_the_mean_size": 13.0, "mean_absolute_difference_in_changes_between_members_as_percent_of_their_mean_size": 37.1}, "r²SCAN with spin–orbit coupling against PBEsol": {"on_each_member's_sign": {"agree": 2, "disagree": 0}, "on_each_pair's_order": {"agree": 1, "disagree": 0}, "mean_difference": 1.83, "mean_absolute_difference_as_percent_of_the_mean_size": 12.0, "mean_absolute_difference_in_changes_between_members_as_percent_of_their_mean_size": 32.4}}}, {"quantity": "the mean resistivity of a 10 nm square line with diffuse walls at 295 K, in µΩ cm", "methods_and_checks": ["Plane-wave PAW DFT in our DFT code, on perfect crystals, each at its functional's own 0 K lattice. Each film or square line is a flawless single crystal at 295 K, with the bulk's bands, and with walls that are assumed to scatter every electron diffusely. Grain boundaries, liners, surface states and confinement are left out, so the narrowest widths only show that model's limit. It's solved in the relaxation-time approximation, in which each state takes the transport time of the nearest patch of the Fermi surface in the bulk's full Boltzmann solution for scattering by phonons. A mean is over 192 evenly spread orientations, as for long grains in series. This model passed its lab check on elemental metals' films. With diffuse faces the main method differed from 16 measured rises in resistivity of thin single-crystal films, of 6 elemental metals and nearly all from one laboratory, by 39% on average (12 too low), where our limit for passing is 50%, and gave about half of the one magnet's. It differed from 12 less certain values by a factor of 1.5 on average. An earlier study of this model missed a stricter limit on more films. Lines are unchecked. No compound has a firm check."], "members": [{"member": "MoRh (space group Pmma)", "note": "In r²SCAN and r²SCAN with spin–orbit coupling the program warned that its phonons hadn't converged with their meshes. Its lattice has imaginary harmonic phonons at 295 K in r²SCAN and r²SCAN with spin–orbit coupling, of up to 0.8i meV. Whether the real crystal keeps this structure wasn't calculated.", "PBEsol": 17.3, "RPBE": 20.1}, {"member": "MoIr (space group Pmma)", "note": "In r²SCAN and r²SCAN with spin–orbit coupling the program warned that its phonons hadn't converged with their meshes.", "r²SCAN": 18.4, "PBEsol": 16.8, "RPBE": 18.9, "r²SCAN with spin–orbit coupling": 21.0}, {"member": "MoPt (space group Pmma)", "r²SCAN": 33.8, "PBEsol": 35.1, "RPBE": 38.6, "r²SCAN with spin–orbit coupling": 38.1}], "agreement": {"margin": 0.2, "all methods": {"on_each_member's_sign": {"agree": 3, "disagree": 0}, "on_each_pair's_order": {"agree": 3, "disagree": 0}}, "RPBE against PBEsol": {"on_each_member's_sign": {"agree": 3, "disagree": 0}, "on_each_pair's_order": {"agree": 3, "disagree": 0}, "mean_difference": 2.8, "mean_absolute_difference_as_percent_of_the_mean_size": 12.1, "mean_absolute_difference_in_changes_between_members_as_percent_of_their_mean_size": 7.7}, "r²SCAN against PBEsol": {"on_each_member's_sign": {"agree": 2, "disagree": 0}, "on_each_pair's_order": {"agree": 1, "disagree": 0}, "mean_difference": 0.15, "mean_absolute_difference_as_percent_of_the_mean_size": 5.6, "mean_absolute_difference_in_changes_between_members_as_percent_of_their_mean_size": 15.8}, "r²SCAN with spin–orbit coupling against PBEsol": {"on_each_member's_sign": {"agree": 2, "disagree": 0}, "on_each_pair's_order": {"agree": 1, "disagree": 0}, "mean_difference": 3.6, "mean_absolute_difference_as_percent_of_the_mean_size": 13.9, "mean_absolute_difference_in_changes_between_members_as_percent_of_their_mean_size": 6.6}}}]}